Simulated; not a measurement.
{"formula": "Ni5Cu2Zn4", "space_group": "P-1", "property": "plasma frequency and Fermi velocity", "method": {"name": "r²SCAN", "program": "The DFT code and BoltzTraP2 26.3.1", "known_error": "In our tests on 28 metals, its plasma frequencies missed the measured ones by 13% in the median and were mostly too high, most of all in the magnets Fe and FeSn, at 1.7 and 2.6 times the measured."}, "notes": ["The sums over the Fermi surface are at 300 K, without spin–orbit coupling. The plasma frequency is Drude's, unscreened. All electrons are taken to have one mean free path λ, which isn't calculated. Correlations that make electrons heavier are left out.", "These are the figures of the magnetic order that is given, and can change much with that order."], "caution": "Some of these results are doubtful; see the notes after them.", "structure": {"cell": {"a": 4.353, "b": 4.403, "c": 6.735, "alpha": 89.91, "beta": 84.3, "gamma": 80.02}, "sites": [["Ni", "1a", 0, 0, 0], ["Ni", "2i", 0.2672, 0.4514, 0.9102], ["Ni", "2i", 0.3528, 0.2707, 0.545], ["Cu", "2i", 0.4587, 0.0887, 0.1773], ["Zn", "2i", 0.1067, 0.8107, 0.6408], ["Zn", "2i", 0.1963, 0.6334, 0.2642]], "relaxed_in": "r²SCAN", "starting_structure": "a calculated one from the Alexandria database"}, "values": {"plasma_frequency_eV": 4.6, "rms_fermi_velocity_1e5_m_per_s": 4.01, "resistivity_times_mean_free_path_1e-16_ohm_m2": 10.3, "lowest_plasma_frequency_eV": 4.47, "highest_plasma_frequency_eV": 4.78, "resistivity_times_mean_free_path_along_best_axis_1e-16_ohm_m2": 9.84, "resistivity_times_mean_free_path_along_worst_axis_1e-16_ohm_m2": 10.8}, "ground_state": {"method": "r²SCAN", "program": "dft", "energy_above_hull_meV_per_atom": 76, "magnetic_order": "antiferromagnetic", "kind_of_order_is_decided_in_this_method": false}, "notes_on_the_results": {"notes": ["The plasma frequency is 4.78 eV at 6° from a, 4.54 at 10° from [01−1] and 4.47 at 21° from [011], with a root mean square of 4.60. On their own k-mesh, these sums have 0.58 states per eV and atom at the Fermi level.", "The resistivity times λ is 9.84 × 10⁻¹⁶ Ω m² at 12° from b, 10.3 at 29° from a and 10.8 at 15° from [1−1−1], with a harmonic mean of 10.3.", "These figures aren't quite converged: between the two densest k-meshes that were used, the lowest, the middle and the highest plasma frequency differ by 0.15, 0.18 and 0.20 eV, and their root mean square by 4%.", "A check of the slopes at some points suggests that the interpolation makes the plasma frequency about 4% too low.", "The remaining notes are on the crystal's structure and ground state.", "The magnetic order is undecided, since the lowest states are too close to rank with confidence. Only some starts reach its moments, and DFT often gives such a metal moments that the real one lacks, so this one's may not be real."]}, "run_times": {"this_property": ["r²SCAN single point with band energies, 63 runs (22 atoms, 360 k-points, spin-polarised): from 82 s (bands at 273 k-points) to 5.6 min (bands at 227 k-points) on 16 vCPUs, summing to 2.2 h.", "BoltzTraP2, band interpolation and Boltzmann transport, 3 runs (22 atoms, 26 bands): from 6 s (162 irreducible k-points) to 20 s (1,135 irreducible k-points) on 4 vCPUs (AMD EPYC), summing to 35 s.", "BoltzTraP2, band interpolation and Boltzmann transport, 2 runs (22 atoms, 26 bands): 34 s (3,302 irreducible k-points) and 3.8 min (9,290 irreducible k-points) on 32 vCPUs (AMD EPYC).", "Together these used 38 vCPU-hours."]}}